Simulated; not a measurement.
{"formula": "Co2TiSi", "space_group": "Fm-3m", "property": "magnetic ground state among collinear orders", "method": {"name": "r²SCAN", "program": "dft", "known_error": "On metals of V to Ni other than oxides and halides in our tests, it told rightly whether a magnet has a net moment or is an antiferromagnet in 82 of 96, made strong magnets' net moments 14% too large on average, and gave moments to 13 of 22 that have no magnetic order."}, "notes": ["The moments are spins alone, and a site's is that within a sphere whose radius is about 0.4 of its atom's shortest bond.", "The polarisation is averaged over about 0.1 eV.", "r²SCAN can give a metal moments that are too large, or that the real one lacks, and can choose the wrong order."], "caution": "Some of these results are doubtful; see the notes after them.", "values": {"magnetic_order": "ferromagnetic", "kind_of_order_is_decided_in_this_method": true, "net_moment_μB_per_formula_unit": 2.0, "magnetisation_T": 0.5, "site_moments_μB": {"Co": 1.17, "Ti": -0.13}, "spin_polarisation_at_fermi_level_percent": 100, "whole_band_gap_of_the_insulating_spin_eV": 1.27, "list_of_orders": [{"order": "parallel spins", "energy_meV_per_magnetic_atom": 0}, {"order": "spins opposed in 1/6 of the Co–Co pairs at 2.86 Å", "energy_meV_per_magnetic_atom": 76}, {"order": "spins opposed in 1/3 of the Co–Co pairs at 2.86 Å", "energy_meV_per_magnetic_atom": 145}, {"order": "spins opposed in half of the Co–Co pairs at 2.86 Å", "energy_meV_per_magnetic_atom": 155}, {"order": "spins opposed in all of the Co–Co pairs at 2.86 Å (0.3 μB on Co)", "energy_meV_per_magnetic_atom": 340}]}, "measured": ["The measured net moment is 1.96 μB per formula unit, at 5 K, by SQUID magnetometry, on a polycrystal (Barth et al., arXiv:0907.3562, 2009).", "A measured moment includes the orbital part, which a calculation without spin–orbit coupling leaves out.", "Measured: saturation moment per atom 0.49 μB (L2_1 Heusler, 5 K, SQUID magnetometry).", "Measured: saturation moment per atom 0.49 μB (L2_1).", "Measured: saturation moment per atom 0.4725 μB (polycrystal, 2 K, SQUID-VSM saturation magnetization)."], "structure": {"cell": {"a": 5.714}, "sites": [["Co", "8c", 0.25, 0.25, 0.25], ["Ti", "4a", 0, 0, 0], ["Si", "4b", 0.5, 0.5, 0.5]], "relaxed_in": "r²SCAN", "starting_structure": "a calculated one from the Materials Project"}, "ground_state": {"method": "r²SCAN", "program": "dft", "energy_above_hull_meV_per_atom": 0}, "notes_on_the_results": {"notes": ["By their coarse meshes of k-points, the list's energies can be several meV off.", "This is the lowest state found from eight collinear starts. The list's distances and energies, per Co, are from rougher runs with fewer k-points, on the structure relaxed from parallel spins. With the full k-points, and relaxed only where that promised a gain, the best other state of short period lies 144 meV per Co higher. An order that turns over less often, as with two layers up and two down, lies closer to parallel spins, at +76 meV per Co in the rougher runs, but isn't counted as the best other state. The list leaves out further states, from +194 up.", "It is a half-metal, with its gap in the minority spin."]}}